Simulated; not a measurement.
{"formula": "LaMoN3", "space_group": "R3c", "property": "Seebeck coefficient against doping and temperature", "of": {"carriers": "holes"}, "method": {"name": "Boltzmann equation at a constant relaxation time, on r²SCAN's bands with spin–orbit coupling", "program": "The DFT code and BoltzTraP2 26.3.1", "known_error": "In our only tests with gaps over 1 eV in r²SCAN, on three oxides and TiCoSb, whose gaps reach 2.2 eV, it fell short of all 14 measured coefficients, typically by a third."}, "notes": ["BoltzTraP2 interpolated the bands from 496 k-points that symmetry leaves distinct, and misses further points near the edges by about 1 meV.", "Each mass is that of one parabolic band with as many holes and the same conductivity or Seebeck coefficient. Those are of the holes alone, and count the undoped crystal's own among them.", "The values without an axis are for grains of all orientations side by side.", "While one sign of carrier conducts, the coefficient depends on how the relaxation time changes with energy, and not on its length. The second set of values has scattering in proportion to the density of states, which in doped crystals missed measurements by more, nearly always falling short, and sometimes had the wrong sign.", "Doping only moves the Fermi level in the static crystal's bands, which is crude at 10²¹ per cm³. Phonon drag and polarons are left out, and whether the crystal can be so doped or so heated isn't calculated.", "The remaining notes are on the crystal's structure and ground state.", "The gap in r²SCAN is typically 20 to 30% too narrow, by our tests."], "caution": "Some of these results are doubtful; see the notes after them.", "values": {"net_doping_per_cm3": [1e+18, 1e+19, 1e+20, 1e+21], "seebeck_coefficient_microvolt_per_K": {"300 K": [626, 429, 236, 87], "600 K": [727, 529, 333, 158], "900 K": [743, 585, 388, 200]}, "seebeck_coefficient_with_scattering_by_density_of_states_microvolt_per_K": {"300 K": [572, 375, 187, 39], "600 K": [660, 462, 266, 90], "900 K": [681, 516, 319, 135]}, "seebeck_coefficient_by_axis_microvolt_per_K": {"a": {"300 K": [625, 427, 235, 84], "600 K": [723, 525, 329, 154], "900 K": [739, 581, 384, 197]}, "c": {"300 K": [630, 432, 240, 93], "600 K": [734, 536, 340, 165], "900 K": [749, 592, 395, 206]}}, "conductivity_over_relaxation_time_1e18_per_ohm_m_s": {"300 K": [0.022, 0.22, 2.2, 20], "600 K": [0.02, 0.2, 2.0, 18], "900 K": [0.018, 0.18, 1.7, 16]}, "conductivity_over_relaxation_time_by_axis_1e18_per_ohm_m_s": {"a": {"300 K": [0.022, 0.22, 2.1, 20], "600 K": [0.019, 0.19, 1.9, 18], "900 K": [0.017, 0.17, 1.7, 15]}, "c": {"300 K": [0.022, 0.22, 2.2, 21], "600 K": [0.021, 0.21, 2.1, 20], "900 K": [0.02, 0.19, 1.9, 18]}}, "undoped_seebeck_coefficient_microvolt_per_K": {"900 K": -170}, "undoped_seebeck_coefficient_with_scattering_by_density_of_states_microvolt_per_K": {"900 K": -104}, "undoped_seebeck_coefficient_by_axis_microvolt_per_K": {"a": {"900 K": -166}, "c": {"900 K": -176}}, "undoped_conductivity_over_relaxation_time_1e18_per_ohm_m_s": {"900 K": 0.0052}, "undoped_conductivity_over_relaxation_time_by_axis_1e18_per_ohm_m_s": {"a": {"900 K": 0.005}, "c": {"900 K": 0.0058}}, "undoped_carriers_of_each_sign_per_cm3": {"900 K": 1.2e+17}, "fermi_level_below_the_valence_band_top_eV": {"300 K": [-0.12, -0.06, 0.0, 0.12], "600 K": [-0.31, -0.19, -0.06, 0.09], "900 K": [-0.51, -0.34, -0.16, 0.05]}, "conductivity_mass_in_electron_masses": {"300 K": [1.3, 1.3, 1.3, 1.4], "600 K": [1.4, 1.4, 1.4, 1.5], "900 K": [1.6, 1.6, 1.6, 1.7]}, "seebeck_mass_in_electron_masses": {"300 K": [2.8, 2.8, 2.8, 3.1], "600 K": [3.1, 3.1, 3.1, 3.3], "900 K": [3.2, 3.2, 3.2, 3.2]}, "highest_power_factor_over_relaxation_time_1e10_W_per_m_K2_s": {"300 K": 16, "600 K": 46, "900 K": 66}, "doping_at_that_power_factor_per_cm3": {"300 K": 5e+20, "600 K": 1e+21, "900 K": 1e+21}, "seebeck_coefficient_at_that_power_factor_microvolt_per_K": {"300 K": 120, "600 K": 158, "900 K": 200}, "gap_of_these_bands_eV": 1.37}, "structure": {"cell": {"a": 5.694, "c": 14.031}, "sites": [["La", "6a", 0, 0, 0], ["Mo", "6a", 0, 0, 0.247], ["N", "18b", 0.1147, 0.335, 0.3561]], "relaxed_in": "r²SCAN", "starting_structure": "a calculated one from the Materials Project"}, "ground_state": {"method": "r²SCAN", "program": "dft", "energy_above_hull_meV_per_atom": 0, "magnetic_order": "none"}, "notes_on_the_results": {"notes": ["The undoped crystal's own electrons and holes change the coefficient by 10 μV/K or more up to 10¹⁸ per cm³ at 900 K, and the second set's often at heavier doping and lower temperature too. Those values hang on the gap, and on giving electrons and holes the same relaxation time. r²SCAN usually makes a gap too narrow. HSE06 gives these bands a gap of 1.91 eV.", "The bands have a gap of 1.37 eV, against a gap of 1.43 eV without spin–orbit coupling. r²SCAN puts empty f bands too low and filled ones too high, so these results would be unreliable if the narrow f bands of La lay near a band edge, which this calculation doesn't tell.", "Within 0.3 eV of their top, the valence bands have maxima at the zone-boundary point k = (0, 0.5, 1) (3 valleys) and at Γ (one valley, 0.19 eV lower). Here k is in the reciprocal axes of the conventional cell. Valleys with a barrier of under 15 meV between them count as one.", "The undoped values hang on the gap, and the coefficient above all on the assumption that electrons and holes have the same relaxation time. At 300 and 600 K the gap is too wide for the sums to give them.", "The highest power factor is sought among the dopings of 10¹⁷ to 10²¹ per cm³ that give the coefficient the carriers' own sign, and leave the Fermi level within 0.5 eV of the gap. At 600 and 900 K it is still rising at one of those limits."]}, "run_times": {"this_property": ["r²SCAN+SOC single point with band energies, 3 runs (10 atoms, 4×4×4 k-mesh): from 19 s (bands at 44 k-points) to 57 s (bands at 266 k-points) on 16 vCPUs (Intel Xeon), summing to 2.1 min.", "BoltzTraP2, band interpolation and Boltzmann transport (10 atoms, 18 bands, 496 irreducible k-points): 9 s on 4 vCPUs (AMD EPYC).", "BoltzTraP2, band interpolation and search for valleys (10 atoms, 18 bands, 496 irreducible k-points): 4 s on 4 vCPUs (AMD EPYC).", "Together these used 35 vCPU-minutes."]}}